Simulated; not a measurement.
{"formula": "Zr3N4", "space_group": "Pnma", "property": "band gap", "method": {"name": "HSE06, without phonons or spin–orbit coupling, but for the values that name the coupling", "program": "dft", "known_error": "In our tests on 150 semiconductors to which it gave 1 to 4 eV, HSE06 missed the measured gap by 0.3 eV on average, and was up to about 1 eV too narrow in ionic ones."}, "values": {"band_gap_eV": 1.98, "gap_type": "direct", "valence_top_at": "Γ", "conduction_bottom_at": "Γ", "least_direct_gap_eV": 1.98, "band_gap_with_spin_orbit_eV": 1.97}, "measured": ["Measured: band gap 1.8 eV (optical absorption).", "Measured on Zr3N4 (cubic Th3P4 type, I-43d): band gap 1.6 eV (direct; spectroscopy combined with theory, soft X-ray spectroscopy)."], "structure": {"cell": {"a": 9.798, "b": 3.282, "c": 10.818}, "sites": [["Zr", "4c", 0.0691, 0.25, 0.1249], ["Zr", "4c", 0.1069, 0.25, 0.5936], ["Zr", "4c", 0.2308, 0.25, 0.8529], ["N", "4c", 0.0059, 0.25, 0.7745], ["N", "4c", 0.2625, 0.25, 0.2151], ["N", "4c", 0.3568, 0.25, 0.4818], ["N", "4c", 0.397, 0.25, 0.9723]], "relaxed_in": "r²SCAN", "starting_structure": "a calculated one from the Materials Project"}, "ground_state": {"method": "r²SCAN", "program": "dft", "energy_above_hull_meV_per_atom": 0, "band_gap_eV": 1.42, "magnetic_order": "none"}, "notes_on_the_results": {"notes": ["The gap with spin–orbit coupling is HSE06's, less the 0.01 eV that the coupling takes from the gap in r²SCAN on this structure."]}, "run_times": {"this_property": ["HSE06 single point with band energies (28 atoms, 48 k-points, bands at 1 k-point): 3.1 min on 16 vCPUs (Intel Xeon).", "r²SCAN+SOC single point with band energies (28 atoms, 32 k-points, with a search for the band edges): 15 min on 16 vCPUs (Intel Xeon).", "Together these used 4.8 vCPU-hours.", "Of these, the runs added for a study of the band edges with spin–orbit coupling used 3.9 vCPU-hours."]}}